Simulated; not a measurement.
{"series": "RuCp2* + O* → Ru(cyclo[CCHCHCHCH])(Cp)* + OH* (Cp is cyclopentadienyl, C5H5), on the clean faces of conductors", "what_changes": "the face", "about": "These values are gathered from the members' own records, and the series may have further members that aren't given here. A pair of members is compared in the methods that have both. The methods disagree on it if two put it in opposite orders, each by more than any stated margin, and it's otherwise too close to tell if one is within that margin. Signs are counted likewise. A percentage is null where the mean size is within the margin. Agreement between methods doesn't show that they're right.", "quantities": [{"quantity": "the reaction's energy, in eV", "methods_and_checks": ["Plane-wave PAW DFT. rev-vdW-DF2 made the structures and vibrations, from starts that learned potentials proposed, and r²SCAN+rVV10, optB88-vdW and RPBE are single points on those structures. optB88-vdW is close kin to rev-vdW-DF2, so their agreement shows little, and RPBE has no dispersion, so it binds large fragments too weakly. A star marks what is adsorbed. Each fragment is alone in its cell on a clean face, where a film that grows is crowded and rough. Energies are electronic, with no zero-point energy unless they say so. Against 9 binding energies of H, O and small molecules on Ru, Rh and Ir, derived from measurements, the mean absolute error was 0.33 eV (29% of the mean size) in rev-vdW-DF2, 0.49 (43%) in r²SCAN+rVV10, 0.33 (29%) in optB88-vdW and 0.29 (25%) in RPBE. In rev-vdW-DF2, all of them were too strong. RPBE's error is mostly that of NH₃ and two alkanes, which it binds too weakly or not at all. In rev-vdW-DF2, 7 differences between them of over 0.2 eV (0.61 on average) were 25% off, and 100% had the right sign. So rev-vdW-DF2 missed our pass mark (0.2 eV and 25%, with differences under 50% off and 85% right in sign). Trends between faces are barely tested. No measured case had a halogen, a precursor or a large ligand, or was on Mo or a compound. In all 26 whole reactions that were checked against tabulated enthalpies (of metal halides, carbonyls and RuO₄), all four methods put the way from the gaseous precursor to the film too far uphill, by a mean 1.6 to 1.9 eV a molecule (47% to 57% of the mean size). Their spread doesn't show this error, and how it's shared among the steps is unknown."], "members": [{"member": "Ru(0001)", "note": "RuCp2* is taken as it lands from the gas, with no full bond from its Ru to the slab. A form with one may be much lower, and may be the one in which it lands on another face. Ru(cyclo[CCHCHCHCH])(Cp)* has a ring that lies on the slab, and holds its Ru by only one carbon, so it's well on the way to splitting.", "rev-vdW-DF2": -1.73, "r²SCAN+rVV10": -1.76, "optB88-vdW": -1.68, "RPBE": -1.06}, {"member": "Ru(10-11)", "note": "RuCp2* is taken as it lands from the gas, with no full bond from its Ru to the slab. A form with one may be much lower, and may be the one in which it lands on another face. Ru(cyclo[CCHCHCHCH])(Cp)* has a ring that lies on the slab, and holds its Ru by only one carbon, so it's well on the way to splitting.", "rev-vdW-DF2": -2.41, "r²SCAN+rVV10": -2.58, "optB88-vdW": -2.37, "RPBE": -1.64}, {"member": "Ru(10-15)", "note": "Ru(cyclo[CCHCHCHCH])(Cp)* has a ring that lies on the slab, and holds its Ru by only one carbon, so it's well on the way to splitting.", "rev-vdW-DF2": -0.78, "r²SCAN+rVV10": -0.79, "optB88-vdW": -0.73, "RPBE": -1.02}], "agreement": {"margin": 0.05, "all methods but RPBE": {"on_each_member's_sign": {"agree": 3, "disagree": 0}, "on_each_pair's_order": {"agree": 3, "disagree": 0}}, "all methods": {"on_each_member's_sign": {"agree": 3, "disagree": 0}, "on_each_pair's_order": {"agree": 2, "disagree": 0, "too_close_to_tell": 1}}, "r²SCAN+rVV10 against rev-vdW-DF2": {"on_each_member's_sign": {"agree": 3, "disagree": 0}, "on_each_pair's_order": {"agree": 3, "disagree": 0}, "mean_difference": -0.07, "mean_absolute_difference_as_percent_of_the_mean_size": 4.3, "mean_absolute_difference_in_changes_between_members_as_percent_of_their_mean_size": 9.8}, "optB88-vdW against rev-vdW-DF2": {"on_each_member's_sign": {"agree": 3, "disagree": 0}, "on_each_pair's_order": {"agree": 3, "disagree": 0}, "mean_difference": 0.0467, "mean_absolute_difference_as_percent_of_the_mean_size": 2.8, "mean_absolute_difference_in_changes_between_members_as_percent_of_their_mean_size": 0.6}, "RPBE against rev-vdW-DF2": {"on_each_member's_sign": {"agree": 3, "disagree": 0}, "on_each_pair's_order": {"agree": 2, "disagree": 0, "too_close_to_tell": 1}, "mean_difference": 0.4, "mean_absolute_difference_as_percent_of_the_mean_size": 34.1, "mean_absolute_difference_in_changes_between_members_as_percent_of_their_mean_size": 62.0}}}, {"quantity": "the barrier, as the rise from the reactants to the highest of them, the top and the products, in eV", "methods_and_checks": ["Plane-wave PAW DFT. rev-vdW-DF2 made the structures and vibrations, from starts that learned potentials proposed, and r²SCAN+rVV10, optB88-vdW and RPBE are single points on those structures. optB88-vdW is close kin to rev-vdW-DF2, so their agreement shows little, and RPBE has no dispersion, so it binds large fragments too weakly. A star marks what is adsorbed. Each fragment is alone in its cell on a clean face, where a film that grows is crowded and rough. Energies are electronic, with no zero-point energy unless they say so. Against 15 barriers of small molecules on Ru, Rh, Ir and NiAl, derived from measurements (three are those of functionals that match molecular beams, one of them RPBE), the mean absolute error was 0.41 eV (46% of the mean size) in rev-vdW-DF2, 0.50 (55%) in r²SCAN+rVV10, 0.35 (39%) in optB88-vdW and 0.16 (18%) in RPBE. On average rev-vdW-DF2 put the 7 from the gas 0.56 eV (77%) too low, the 5 splittings on the surface 0.29 eV (31%) too low and the 3 recombinations 0.28 eV (22%) too high. In rev-vdW-DF2, 29 differences between them of over 0.2 eV (0.87 on average) were 58% off, and 86% had the right sign. So rev-vdW-DF2 missed our pass mark (0.2 eV and 25%, with differences under 50% off and 85% right in sign). RPBE met it. Trends between faces are barely tested. No measured case had a halogen, a precursor or a large ligand, or was on Mo or a silicide. In all 26 whole reactions that were checked against tabulated enthalpies (of metal halides, carbonyls and RuO₄), all four methods put the way from the gaseous precursor to the film too far uphill, by a mean 1.6 to 1.9 eV a molecule (47% to 57% of the mean size). Their spread doesn't show this error, and how it's shared among the steps is unknown."], "members": [{"member": "Ru(0001)", "note": "RuCp2* is taken as it lands from the gas, with no full bond from its Ru to the slab. A form with one may be much lower, and may be the one in which it lands on another face. Ru(cyclo[CCHCHCHCH])(Cp)* has a ring that lies on the slab, and holds its Ru by only one carbon, so it's well on the way to splitting.", "rev-vdW-DF2": 0.83, "r²SCAN+rVV10": 0.93, "optB88-vdW": 0.83, "RPBE": 0.81}, {"member": "Ru(10-11)", "note": "RuCp2* is taken as it lands from the gas, with no full bond from its Ru to the slab. A form with one may be much lower, and may be the one in which it lands on another face. Ru(cyclo[CCHCHCHCH])(Cp)* has a ring that lies on the slab, and holds its Ru by only one carbon, so it's well on the way to splitting.", "rev-vdW-DF2": 1.05, "r²SCAN+rVV10": 1.08, "optB88-vdW": 1.12, "RPBE": 1.25}, {"member": "Ru(10-15)", "note": "Ru(cyclo[CCHCHCHCH])(Cp)* has a ring that lies on the slab, and holds its Ru by only one carbon, so it's well on the way to splitting. The minimum just before the top, with the reactants side by side, lies 0.19 eV below them apart, so the barrier from there is that much higher.", "rev-vdW-DF2": 1.07, "r²SCAN+rVV10": 1.11, "optB88-vdW": 1.2, "RPBE": 1.23}], "agreement": {"margin": 0.05, "all methods but RPBE": {"on_each_member's_sign": {"agree": 3, "disagree": 0}, "on_each_pair's_order": {"agree": 2, "disagree": 0, "too_close_to_tell": 1}}, "all methods": {"on_each_member's_sign": {"agree": 3, "disagree": 0}, "on_each_pair's_order": {"agree": 2, "disagree": 0, "too_close_to_tell": 1}}, "r²SCAN+rVV10 against rev-vdW-DF2": {"on_each_member's_sign": {"agree": 3, "disagree": 0}, "on_each_pair's_order": {"agree": 2, "disagree": 0, "too_close_to_tell": 1}, "mean_difference": 0.0567, "mean_absolute_difference_as_percent_of_the_mean_size": 5.8, "mean_absolute_difference_in_changes_between_members_as_percent_of_their_mean_size": 29.2}, "optB88-vdW against rev-vdW-DF2": {"on_each_member's_sign": {"agree": 3, "disagree": 0}, "on_each_pair's_order": {"agree": 2, "disagree": 0, "too_close_to_tell": 1}, "mean_difference": 0.0667, "mean_absolute_difference_as_percent_of_the_mean_size": 6.8, "mean_absolute_difference_in_changes_between_members_as_percent_of_their_mean_size": 54.2}, "RPBE against rev-vdW-DF2": {"on_each_member's_sign": {"agree": 3, "disagree": 0}, "on_each_pair's_order": {"agree": 2, "disagree": 0, "too_close_to_tell": 1}, "mean_difference": 0.113, "mean_absolute_difference_as_percent_of_the_mean_size": 12.9, "mean_absolute_difference_in_changes_between_members_as_percent_of_their_mean_size": 91.7}}}]}